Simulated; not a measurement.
{"formula": "Pd3Pt2Au4", "space_group": "C2/m", "property": "optical response and colour of a metal", "method": {"name": "r²SCAN", "program": "dft", "known_error": "In our tests on 21 metals, its reflectance near 633 nm missed the measured one by 4 percentage points in the median, but by 19 to 28 in copper, TiN and AuAl₂, and in an earlier test by 38 in VN."}, "notes": ["The spectrum is that of independent particles, without local fields or spin–orbit coupling. The free electrons' damping isn't calculated, but taken as 0.1 eV. The transitions between bands are smeared by 0.1 eV, and their lifetimes, which would smooth peaks and dips, are left out.", "A reflectance is a flat surface's at normal incidence, and the colour is that of its mirror reflection in daylight. They and ε are means over polarisations. The film is free-standing and has that mean ε, and the sunlight is AM1.5G. The sphere is far smaller than the wavelength, and a value for a range is a mean over photon energy.", "r²SCAN puts the filled d bands of Au too high, so any transitions from them begin too low, in a true metal by some tenths of an eV.", "The lowest plasmon is taken as the first energy at which ε₁ rises through zero with an ε₂ under 2, or under 5 if that zero is sharp."], "structure": {"cell": {"a": 9.466, "b": 2.831, "c": 11.663, "beta": 111.96}, "sites": [["Pd", "2a", 0, 0, 0], ["Pd", "4i", 0.111, 0, 0.4393], ["Pt", "4i", 0.4432, 0, 0.7792], ["Au", "4i", 0.2205, 0, 0.8872], ["Au", "4i", 0.3364, 0, 0.3405]], "relaxed_in": "r²SCAN", "starting_structure": "a calculated one from the Alexandria database"}, "values": {"unscreened_plasma_energy_of_free_electrons_eV": 5.37, "least_unscreened_plasma_energy_over_polarisations_eV": 4.63, "polarisation_of_plasmon_and_onset": "in the direction in which the crystal conducts best", "lowest_plasmon_eV": null, "interband_onset_eV": null, "reflectance_percent": {"450 nm": 58, "550 nm": 62, "633 nm": 66, "650 nm": 67}, "permittivity_at_633_nm": {"ε1": -11, "ε2": 18}, "interband_ε2": {"0.5 eV": 91, "0.75 eV": 66, "1 eV": 42, "1.25 eV": 30, "1.5 eV": 24, "2 eV": 17, "3 eV": 10, "5 eV": 5.0}, "plasmonic_quality_−ε1/ε2_at_633_nm": 0.62, "colour_CIELAB": {"L*": 83, "a*": 1, "b*": 4, "C*": 4}, "sunlight_absorbed_by_an_opaque_piece_percent": 30, "daylight_through_a_10_nm_film_percent": 26, "width_of_hyperbolic_range_eV": 0.0, "absorption_of_a_small_sphere_in_water_um2_per_um3": {"400 to 700 nm": 18, "700 to 1350 nm": 3.8}, "mean_interband_ε2_from_800_to_2500_nm": 47}, "ground_state": {"method": "r²SCAN", "program": "dft", "energy_above_hull_meV_per_atom": 57, "magnetic_order": "none"}, "notes_on_the_results": {"notes": ["The free electrons' plasma energy is 5.37 eV (5.8 along b, 5.6 nearly perpendicular to the bc plane and 4.6 at 9° from c). The plasmon is given for light polarised in the direction in which the crystal conducts best. That polarisation's ε₁ first rises through zero at 5.66 eV, but with an ε₂ of 4.6 that is too damped to count as a plasmon. With such a loss a zero counts only if its width is under a fifth of its energy, and this one's width is more than that energy. That polarisation has no plasmon up to 24 eV.", "For light polarised in the direction in which the crystal conducts best, the ε₂ of the transitions between bands is already over 1 at 0.3 eV, the lowest energy that is looked at, so no onset is given.", "At 633 nm, depending on the polarisation, the reflectance runs from 65 to 67%, a contrast of 3 points by the unrounded values.", "The absorption of a small sphere of it in water has no strong, clear peak between 0.5 and 5 eV, but rises to 85 μm² per μm³ by 5 eV. The sphere's plasmon needs ε₁ near −3.5 and a small ε₂.", "From 5.52 eV to 5.68 eV, ε₁ is negative for one polarisation and positive for another. But to count as hyperbolic it has to be larger in size than ε₂ in both, and no such range is 0.05 eV wide. Within that stretch it comes nearest at 5.60 eV, where ε is −0.10 + 4.5i at 10° from a and 0.10 + 4.5i at 32° from c."]}, "run_times": {"this_property": ["r²SCAN single point with independent-particle optics (9 atoms, 432 k-points, 156 bands, k·p interpolation between the k-points): 4.4 min on 4 vCPUs (AMD EPYC)."]}}